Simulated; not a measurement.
{"step": "SiH2I2* → SiH2I* + I*", "covered_by": "CH2CHCH2*, 7 in the cell, or 4.4 a nm²", "face": "MnP-type RhSi(011)", "about": "Part of a network of reactions for the thermal atomic layer deposition of RhSi on itself. The slab was cut from the crystal at rev-vdW-DF2's lattice (a = 5.570, b = 3.107, c = 6.393 Å), and is 7.0 Å thick, with its lowest 50% of atoms held and Si outermost. In rev-vdW-DF2 it had the lowest surface energy of 38 endings of 9 low-index faces that aren't polar, each in its smallest cell, at chemical potentials midway between those of the film's equilibria with its two neighbouring solids. In rev-vdW-DF2's tests of this slab with Cl, CO and an adatom, a finer k-mesh than the energies' moved an energy of adsorption by up to 0.02 eV (1.2%), and more held layers by 0.05 eV (3.8%), where the percentages are of those energies' mean size. The film is taken to be this form of the crystal, though it may grow in another, or be amorphous.", "method": "Plane-wave PAW DFT in our DFT code. rev-vdW-DF2 made the structures and vibrations, from starts that learned potentials proposed, and r²SCAN+rVV10, optB88-vdW and RPBE are single points on those structures. optB88-vdW is close kin to rev-vdW-DF2, so their agreement shows little. RPBE has no dispersion, so it binds large fragments too weakly, to the slab and to each other. A star marks what is adsorbed. Energies are electronic, with no zero-point energy unless they say so. PET-MAD ran with D3 dispersion. The slab is Rh48Si48, with its lowest 48 atoms held, in a cell of 1.58 nm² by 27.5 Å, with a dipole correction. Its k-mesh is 2×2 shifted for structures and 2×2 shifted for energies, which are extrapolated from a Gaussian smearing of 0.2 eV. Each energy had a search for lower electronic states. rev-vdW-DF2's also tested for a magnet, and the other methods have spin only where it found one. In a bond or a structure the slab's atoms are marked (s) and the layer's (l), and z is from the slab's highest atom under the layer alone. Atoms count as bonded within 1.22 times the sum of their covalent radii plus 0.1 Å, and hollows of different stacking aren't told apart. Wavenumbers are with the slab held still, so by the reduced mass the stretch of a bond to one of its atoms is too low, by up to about half where that atom is much the lighter. The layer is held still too, so the stretch of a heavy atom's bond to one of its light atoms can be several times too low. The layer's copies are spectators, and whatever the equation names is added to them. Every structure has that same count, which stay whole on the slab but are arranged anew, and its energy is taken against the layer alone, as its own search arranged it, which needn't be the lowest way. What is added can squeeze the spectators into the rest of a small cell, which can cost more than on a wide face at this coverage. Only a metal atom that is added, bare or in a complex, may bond to spectators, and not if one of its ligands is their like. Any other bond to one counts as another species, and so as another step. Whether such a layer would form, or last at a process's temperature, isn't tested here. Each reactant and product is at its lowest found, in a cell of its own with the whole layer. But SiH2I2* was sought by landing the free molecule, so a lower form may lie behind a barrier. A path may pass through such a form, and the values still count from the given one.", "the_layer_alone_in_rev-vdW-DF2": {"copies_by_their_bonds": {"C to 1 Si": 4, "C to 1 Rh (×2); C to 1 Si": 2, "C to 1 Rh; C to 1 Si (×2)": 1}}, "search": "The learned potential PET-MAD began 18 scans and 40 guesses with the bonds half made, tried tops in 128 further arrangements of the spectators, and refined the lowest. DFT tried 1 of its lowest paths, and a lower one may exist. Moves between sites, of the spectators too, are taken to be faster than the step.", "known_errors": ["Against 15 barriers of small molecules on Ru, Rh, Ir and NiAl, derived from measurements (three are those of functionals that match molecular beams, one of them RPBE), the mean absolute error was 0.41 eV (46% of the mean size) in rev-vdW-DF2, 0.50 (55%) in r²SCAN+rVV10, 0.35 (39%) in optB88-vdW and 0.16 (18%) in RPBE. On average rev-vdW-DF2 put the 7 from the gas 0.56 eV (77%) too low, the 5 splittings on the surface 0.29 eV (31%) too low and the 3 recombinations 0.28 eV (22%) too high. In rev-vdW-DF2, 29 differences between them of over 0.2 eV (0.87 on average) were 58% off, and 86% had the right sign. So rev-vdW-DF2 missed our pass mark (0.2 eV and 25%, with differences under 50% off and 85% right in sign). RPBE met it. Trends between faces are barely tested. No measured case had a halogen, a precursor or a large ligand, or was on Mo or a silicide.", "That check is of clean faces. Among spectators only two values were checked, water's binding among O on Ru and CO's barrier to burning among O on Rh (with 0.44 of a layer, against the measured 0.5), and the mean absolute error was 0.18 eV (20% of the mean size) in rev-vdW-DF2, 0.33 (37%) in r²SCAN+rVV10, 0.18 (21%) in optB88-vdW and 0.27 (30%) in RPBE. These are too few for a pass.", "A lower arrangement may exist. A fragment that is no step's reactant has seldom had such a start.", "Of 161 random states and tops on covered faces, a search twice as long from another seed found one lower by over 0.1 eV for 29 (18%), by 1.12 eV at most, and only a higher one for 25. It found one for 1 of the 2 that had none.", "In 14 random cases with no spin in the narrower cells, VASP's r²SCAN+rVV10 gave the saddles' heights over their two ends within 0.008 eV of this program's on average (1.0% of their mean size), and 0.04 eV at worst."], "outcome": "The top is a saddle that was converged on DFT's forces, with a negative curvature along its mode. DFT relaxations from its two sides gave the structures before and after it. Those could stop at 0.05 eV/Å, so either may be a shelf and no true minimum. The saddle's mode hardly changes the reacting I–Si distance, so it's mainly another motion, such as a turn, a slide or an approach to the slab.", "top_above_the_reactants_eV": {"covered": {"rev-vdW-DF2": 1.87, "r²SCAN+rVV10": 1.88, "optB88-vdW": 2.26, "RPBE": 3.53, "range": "1.66 eV, 70% of their mean size (0.39 eV without RPBE)"}, "clean": {"rev-vdW-DF2": 0.47, "r²SCAN+rVV10": 0.56, "optB88-vdW": 0.48, "RPBE": 0.63}}, "top_above_the_free_molecule_eV": {"covered": {"rev-vdW-DF2": 1.4, "r²SCAN+rVV10": 1.36, "optB88-vdW": 1.62, "RPBE": 3.78, "range": "2.42 eV, 119% of their mean size (0.26 eV without RPBE)", "signs": "agree"}, "clean": {"rev-vdW-DF2": -0.3, "r²SCAN+rVV10": -0.27, "optB88-vdW": -0.35, "RPBE": 0.92}}, "top_above_the_products_eV": {"covered": {"rev-vdW-DF2": 2.26, "r²SCAN+rVV10": 2.46, "optB88-vdW": 2.34, "RPBE": 2.24, "range": "0.22 eV, 9% of their mean size (0.20 eV without RPBE)"}, "clean": {"rev-vdW-DF2": 2.12, "r²SCAN+rVV10": 2.31, "optB88-vdW": 1.98, "RPBE": 2.02}}, "reaction_energy_eV": {"covered": {"rev-vdW-DF2": -0.38, "r²SCAN+rVV10": -0.58, "optB88-vdW": -0.08, "RPBE": 1.29, "range": "1.87 eV, 321% of their mean size (0.50 eV without RPBE)", "signs": "differ, but only by RPBE's"}, "clean": {"rev-vdW-DF2": -1.65, "r²SCAN+rVV10": -1.75, "optB88-vdW": -1.5, "RPBE": -1.39}}, "rates": {"about": "By transition-state theory, at kT/h over the highest in free energy of the top and the two sides, with no tunnelling, diffusion or count of equivalent paths. Where two fragments meet, a constant is per site, and is to be multiplied by both coverages. The adsorbate's atoms vibrate harmonically on a rigid slab, with imaginary modes and those under 50 cm⁻¹ raised to that, which understates the entropy of what is loosely bound. They leave out the layer's own vibrations and the entropy of its arrangements.", "°C": [200, 300, 400], "forward": {"rev-vdW-DF2_zero_point_change_to_the_top_eV": -0.06, "rev-vdW-DF2_prefactor_over_the_top_at_300_°C_per_s": "1.2e+12", "log10_rate_constant_per_s": {"rev-vdW-DF2": [-7.2, -3.8, -1.4], "r²SCAN+rVV10": [-7.3, -3.9, -1.5], "optB88-vdW": [-11.3, -7.2, -4.3], "RPBE": [-24.9, -18.4, -13.8], "range": [17.7, 14.6, 12.4], "range_without_RPBE": [4.1, 3.4, 2.9]}}, "backward": {"rev-vdW-DF2_zero_point_change_to_the_top_eV": -0.05, "rev-vdW-DF2_prefactor_over_the_top_at_300_°C_per_s": "2.1e+13", "log10_rate_constant_per_s": {"rev-vdW-DF2": [-10.3, -6.1, -3.2], "r²SCAN+rVV10": [-12.4, -7.9, -4.7], "optB88-vdW": [-11.1, -6.8, -3.8], "RPBE": [-10.1, -6.0, -3.1], "range": [2.3, 1.9, 1.6], "range_without_RPBE": [2.1, 1.8, 1.5]}}, "from_the_gas": {"about": "Of an ideal gas that is trapped at every collision, and then either leaves or takes this step, on 15 sites a nm². It assumes a free way to where the path begins, which may be a ready hole in the layer, so the real chance may be orders of magnitude lower.", "collisions_per_site_and_s_at_10_Pa": [4800.0, 4400.0, 4000.0], "log10_chance_per_collision_if_the_way_in_is_free": {"rev-vdW-DF2": [-19.6, -16.9, -15.0], "r²SCAN+rVV10": [-19.3, -16.6, -14.7], "optB88-vdW": [-22.0, -18.9, -16.6], "RPBE": [-45.0, -37.8, -32.8], "range": [25.7, 21.2, 18.1], "range_without_RPBE": [2.7, 2.3, 1.9]}}}, "in_rev-vdW-DF2": {"apart": {"SiH2I2*": "it lies clear of the slab", "I*": "I to 2 Rh", "SiH2I*": "Si to 2 Rh; H to 1 Rh"}, "along_the_path": {"before": {"eV_against_the_top_on_the_structures_mesh": -0.2, "parting_I1–Si2_Å": 2.47, "bonded": "no bond to the slab"}, "top": {"eV_against_the_top_on_the_structures_mesh": 0.0, "parting_I1–Si2_Å": 2.55, "bonded": "I to 1 Si; Si to 1 Rh; H to 1 Rh"}, "after": {"eV_against_the_top_on_the_structures_mesh": -1.03, "parting_I1–Si2_Å": 3.54, "bonded": "I to 1 Si; Si to 2 Rh and 2 Si; H to 1 Rh"}}, "at_the_top": {"bonds_to_the_slab_Å": {"I1–Si(s)": [3.1], "Si2–Rh(s)": [2.81], "H4–Rh(s)": [1.84]}, "own_bonds_Å": {"I1–Si2": 2.55, "Si2–H3": 1.49, "Si2–H4": 1.57, "Si2–I5": 2.56}, "bader_charge_e": -0.09, "bader_charges_e": {"I1": -0.37, "Si2": 1.86, "H3": -0.6, "H4": -0.53, "I5": -0.44}, "work_function_eV": {"the_layer_alone": 4.34, "with_it": 4.35}, "wavenumbers_cm-1": "47i 30 42 45 61 84 158 202 274 312 604 691 1024 1587 2081", "to_the_nearest_spectators_Å": ["H3–H(l) 2.47", "I5–H(l) 2.75", "Si2–H(l) 2.94"], "structure_Å": "I1 0.00 0.00 2.79; Si2 1.37 -1.92 1.81; H3 2.64 -1.32 1.30; H4 0.75 -3.11 0.99; I5 2.01 -3.03 4.02; Si(s) 0.29 -0.16 -0.29; Rh(s) 0.12 -2.53 -0.64; H(l) 4.94 -0.75 1.98; H(l) 1.61 -5.06 2.21; H(l) -1.34 -2.86 2.46"}}, "notes": ["SiH2I2* is bound differently on the clean face (I to 1 Rh), so the two faces' values are of unlike states.", "In RPBE the reactant lies above the free molecule at this structure, so barriers and rates from that state mean little there."], "doubts": ["Some of these results are doubtful; see the notes after them."], "notes_on_the_results": {"doubts": ["In rev-vdW-DF2 1 of 5 starts of SiH2I2* on the clean face didn't stay as they were. The lowest of those became SiHI2* + H*, 0.65 eV below the given state, which may be short-lived.", "On PET-MAD 15 of 112 starts of SiH2I2* on the clean face broke up, so it may split as it lands. Its state is only the lowest that stayed whole."]}, "run_times": ["a search for a fragment's layers with the learned potential PET-MAD (208 atoms): 9,397 s on 16 vCPUs (AMD EPYC).", "anneals by molecular dynamics, and relaxations with a learned potential, and not DFT (152 atoms): 125 s on one shared H100.", "relaxations with a learned potential, and not DFT (152 atoms): 3 s on one shared H100.", "rev-vdW-DF2 relaxation of a slab in our DFT code, 5 runs (152 atoms): 181 to 674 s each on 16 vCPUs (AMD EPYC, Intel Xeon).", "rev-vdW-DF2 single point on a slab in our DFT code, with a search for lower electronic states, 4 runs (152 to 157 atoms): 73 to 518 s each on 16 vCPUs (AMD EPYC, Intel Xeon).", "a search for a fragment's poses with the learned potential PET-MAD (101 atoms): 701 s on 16 vCPUs (AMD EPYC).", "a search for a step's saddles with the learned potential PET-MAD, 2 runs (101 to 157 atoms): 1,775 to 4,580 s each on 16 vCPUs (AMD EPYC).", "a search for a fragment's poses among spectators with the learned potential PET-MAD (157 atoms): 1,031 s on 16 vCPUs (Intel Xeon).", "rev-vdW-DF2 search for a saddle and its ends in our DFT code, with the learned potential PET-MAD choosing the steps (157 atoms): 2,148 s on 16 vCPUs (Intel Xeon).", "r²SCAN+rVV10 single point on a slab in our DFT code, with a search for lower electronic states, 2 runs (152 to 157 atoms): 179 to 311 s each on 16 vCPUs (AMD EPYC, Intel Xeon).", "optB88-vdW single point on a slab in our DFT code, with a search for lower electronic states, 2 runs (152 to 157 atoms): 48 to 87 s each on 16 vCPUs (AMD EPYC, Intel Xeon).", "RPBE single point on a slab in our DFT code, with a search for lower electronic states, 2 runs (152 to 157 atoms): 46 to 58 s each on 16 vCPUs (AMD EPYC, Intel Xeon).", "rev-vdW-DF2 force constants of an adsorbate by finite differences in our DFT code (157 atoms): 941 s on 16 vCPUs (Intel Xeon)."]}